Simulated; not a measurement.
{"film": "amorphous In–Ga–Zn oxide (In:Ga:Zn = 1:1:2)", "defect": "one added H", "method": "Plane-wave PAW DFT in VASP 6.6.1, with the potentials In_d, Ga_d_GW, Zn, O and H, at 450 eV, in a periodic amorphous cell of about 72 metal atoms, made self-consistent at the one k-point (¼, ¼, ¼). Each run begins with a rough one in PBEsol, which in a charged cell gives a BRMIX warning, as it starts from neutral atoms. Every run is a single point at a structure that r²SCAN relaxed in our DFT code, in a cell that a learned potential had quenched. A defect's structure is a minimum from a search about one site. It needn't be the lowest there, nor its charge the stable one. The cell has one defect for about 100 O, and a uniform background cancels any charge. Its O are matched to the perfect film's by the least movement, which also names any vacant site, and a distance from the defect is from the nearest of that site and its H. r²SCAN and LAK are meta-GGAs, and HSE06 is a screened hybrid. A quadrupole coupling, as NMR sees it, is C_Q = eQV_zz/h, where V_zz is the largest principal value in size of the electric field gradient at the nucleus, with the atoms at rest and no spin. η is that tensor's asymmetry, from 0 to 1, and near 1 the sign of C_Q means little. Q is 2.85783 for ²H, −25.58 for ¹⁷O, 772 for ¹¹⁵In, 107 for ⁷¹Ga and 122 for ⁶⁷Zn, in mb (Pyykkö, Mol. Phys. 116, 1328, 2018), the last good to 8%. The cores are frozen, so their polarisation is left out. The atoms described are any H, any hydroxyl's O, the nearest metal to any H on metal and, where electrons are trapped, the nearby metal or pair of metals whose spheres gain most s electrons in r²SCAN. Beside an H, those must also match the metals that hold the electrons in our DFT code. If that leaves no O or no metal, the most changed one is added, which is that within 4 Å whose 1s level the defect moves most, up or down. In, Ga and Zn count as bonded to O within 2.65, 2.35 and 2.5 Å, and to H within 2.45, 2.2 and 2.25, and H to O within 1.3.", "film's_making": "The film is modelled by 8 cubic, periodic and stoichiometric cells of 162 atoms, with no surface and no hydrogen of their own. A learned potential cooled each from a melt, at 30 K/ps from 1,900 to 700 K, at no pressure. Most compositions were cooled more slowly, but those like this one then tend to crystallise. r²SCAN relaxed the cells to zero pressure, though a cube keeps a shear stress of about 1 GPa, and aged them: it put a vacancy (neutral, and +2) or a proton at each O, or a hydride beside each metal atom, relaxed, undid that and relaxed again, and kept any form that was over 0.04 eV lower with no O–O or metal–metal bond. A wider search can still find lower ones. A sputtered or ALD film isn't made so, and its structure may differ.", "known_errors": "Against PySCF's r²SCAN with all electrons in 11 small molecules, the gradients at In, Ga and Zn were on average 10 to 12% too small with the usual potentials, and 2 to 4% with semicore ones, which free the next s and p shells. With either they were about 4% too small at O, and 3% too large at H. In four cells of amorphous InGaZnO₄, semicore potentials raised In's by 10%, Ga's by 9% and Zn's by 4%. No value here is corrected for that. In five defects' cells with the usual potentials, a cutoff of 600 eV or four k-points moved an element's in r²SCAN by under 1% on average. No larger cell was tried, and no second code has repeated a film.", "lab_check": "Against seven measured couplings of Zn, Ga and O in crystalline oxides and hydroxides, r²SCAN's median miss was 20%, which misses our bar of 15%, LAK's 20% and HSE06's 18%. r²SCAN's were 20 to 26% too small at three Ga, 43% at the one Zn, and up to 17% too large at three O. With semicore potentials, which we tried afterwards, its median miss was 18%. We found none at In or H, or in a film.", "series": "Quadrupole couplings: added H atoms in amorphous In–Ga–Zn oxide (In:Ga:Zn = 1:1:2)", "cell": {"name": "cell 3, site 120", "atoms_with_no_defect": "In18 Ga18 Zn36 O90", "side_Å": 12.61, "film's_density_g/cm³": 5.67}, "charge": "+1", "hydrogen_is": "a hydroxyl", "atoms_within_4_Å_of_the_defect_or_described_below,_by_their_numbers_in_this_cell,_xyz_in_Å": "H 162: 0.00 0.00 0.00; O 76: -0.55 0.55 -0.60; O 82: 0.77 -1.04 1.26; Zn 38: 0.73 1.91 -1.10; O 83: 2.26 0.63 -1.03; Zn 53: -2.19 1.28 0.40; Zn 44: -0.50 -0.12 -2.55; In 10: 0.93 -2.51 -0.29; O 120: 0.35 -1.73 -2.13; In 12: -1.00 -0.85 2.51; O 138: -1.38 1.18 2.24; O 121: -2.52 -1.23 1.05; Ga 34: 2.20 -0.75 2.45; O 160: -1.62 3.13 -0.25; O 92: 0.76 1.36 -3.21; Ga 22: -2.57 -2.64 -0.13; O 125: -1.00 -3.58 -0.08; O 147: -3.60 0.73 -0.98; Ga 28: 3.73 0.78 0.05; O 108: 2.95 -2.28 -0.84; Ga 19: 2.48 0.72 -2.84", "nuclei": [{"nucleus": "²H of atom 162", "is": "a hydroxyl's H", "neighbours_(and_how_many_O_each_metal_has)": "nearest O at 0.984 and 1.81 Å; its O has Zn at 1.93 Å (4 O), Zn at 2.05 Å (5 O), Zn at 2.06 Å (4 O)", "C_Q_MHz": {"r²SCAN": 0.233, "LAK": 0.232, "HSE06": 0.234}, "η": {"r²SCAN": 0.02, "LAK": 0.02, "HSE06": 0.01}}, {"nucleus": "¹⁷O of atom 76", "is": "a hydroxyl's O", "neighbours_(and_how_many_O_each_metal_has)": "Zn at 1.93 Å (4 O), Zn at 2.05 Å (5 O), Zn at 2.06 Å (4 O); H at 0.984 Å", "from_the_defect_Å": 0.98, "in_the_perfect_film": "Zn at 1.92 Å (5 O), Zn at 1.98 Å (5 O), Zn at 2.01 Å (4 O), In at 2.19 Å (5 O)", "moved_from_there_Å": 0.39, "in_the_perfect_film_in_r²SCAN": {"C_Q_MHz": 1.22, "η": 0.64}, "C_Q_MHz": {"r²SCAN": -5.14, "LAK": -5.42, "HSE06": -5.22}, "η": {"r²SCAN": 0.35, "LAK": 0.33, "HSE06": 0.35}}, {"nucleus": "⁷¹Ga of atom 28", "is": "the most changed metal within 4 Å", "neighbours": "O at 1.82, 1.83, 1.84 and 1.85 Å; nearest metal Ga at 2.99 Å", "from_the_defect_Å": 3.81, "in_the_perfect_film": "O at 1.83, 1.84, 1.85 and 1.85 Å; nearest metal Ga at 3.02 Å", "moved_from_there_Å": 0.05, "in_the_perfect_film_in_r²SCAN": {"C_Q_MHz": 6.2, "η": 0.54}, "C_Q_MHz": {"r²SCAN": 6.9, "LAK": 7.0, "HSE06": 7.2}, "η": {"r²SCAN": 0.71, "LAK": 0.72, "HSE06": 0.72}}], "other_atoms_within_4_Å": {"columns": "the atom (and its neighbours), its distance from the defect in Å, C_Q in MHz in the perfect film in r²SCAN, the same here in r²SCAN, LAK and HSE06, and η here in r²SCAN", "rows": ["O 82 (In2Ga) 1.81 5.41 4.55 4.26 4.78 0.68", "Zn 38 (4 O, was 5 O) 2.32 -36.5 -30.9 -31.1 -32.1 0.91", "O 83 (Ga2Zn, was InGa2Zn) 2.57 3.35 4.41 4.18 4.55 0.53", "Zn 53 (5 O) 2.57 -13.2 -11.5 -11.9 -12.0 0.74", "Zn 44 (4 O) 2.60 -25.9 -25.0 -25.2 -26.2 0.58", "In 10 (6 O, was 5 O) 2.69 349 171 170 180 0.35", "O 120 (InZn2) 2.76 4.40 5.48 5.11 5.69 0.54", "In 12 (6 O) 2.83 214 238 237 250 0.43", "O 138 (InZn3) 2.89 2.54 -2.44 -2.21 -2.61 0.92", "O 121 (InGa2, was InGa2Zn) 3.00 3.28 3.90 3.70 4.04 0.40", "Ga 34 (4 O, was 5 O) 3.37 26.4 18.8 19.1 19.4 0.17", "O 160 (GaZn2, was GaZn3) 3.53 -4.57 -5.61 -5.32 -5.81 0.61", "O 92 (Ga2Zn2) 3.57 3.18 2.88 2.74 3.01 0.50", "Ga 22 (4 O) 3.69 16.4 13.3 13.2 13.7 0.52", "O 125 (InGaZn2, was GaZn2) 3.72 -3.35 -2.72 -2.60 -2.86 0.66", "O 147 (GaZn2, was GaZn3) 3.80 -4.27 -4.63 -4.37 -4.85 0.89", "O 108 (InGaZn) 3.82 5.62 5.77 5.46 5.92 0.28", "Ga 19 (4 O) 3.83 11.6 13.5 13.5 13.9 0.55"]}, "run_times": ["r²SCAN ground state, with core levels and field gradients, in VASP, 2 runs (162 to 163 atoms): 491 to 562 s each on 16 vCPUs (AMD EPYC, Intel Xeon).", "LAK ground state, with core levels and field gradients, in VASP (163 atoms): 971 s on 16 vCPUs (AMD EPYC).", "HSE06 ground state, with core levels and field gradients, in VASP (163 atoms): 2,248 s on 16 vCPUs (Intel Xeon)."]}